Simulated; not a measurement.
{"formula": "Hf3NbC2As2", "space_group": "P3m1", "property": "Bader charges", "method": {"name": "r²SCAN, with Bader's analysis of the density", "program": "our DFT code", "known_error": "In our tests on over 100 crystals, our DFT code's and VASP's mean charges of an element differed by 0.01 e in the median, and by about 0.3 e at most, in perchlorates, where our DFT code's match a calculation with all the electrons."}, "notes": ["Sites are numbered by element in the order of the structure's list, and are given only where an element's atoms differ by 0.05 e or more.", "A Bader charge is not an oxidation state: in a salt it's usually smaller, and in an alloy it also counts how the atoms share the space.", "Our own script averages the atoms' charges, and gives any maximum of the density on a bond between two like atoms of a non-metal or metalloid to those atoms.", "Electrons between the atoms, as in an electride, count as an atom's unless the density has a maximum there.", "The values leave out spin–orbit coupling."], "values": {"mean_charges_e": {"Hf": 1.84, "Nb": 1.51, "C": -2.13, "As": -1.38}, "charges_of_unlike_sites_e": {"C1": -2.23, "C2": -2.04, "As1": -1.3, "As2": -1.45}, "mean_basin_volumes_Å3": {"Hf": 12.4, "Nb": 13.0, "C": 14.2, "As": 22.2}}, "structure": {"cell": {"a": 3.404, "c": 12.272}, "sites": [["Hf", "1a", 0, 0, 0], ["Hf", "1a", 0, 0, 0.3047], ["Hf", "1b", "1/3", "2/3", 0.5065], ["Nb", "1b", "1/3", "2/3", 0.8075], ["C", "1c", "2/3", "1/3", 0.4055], ["C", "1c", "2/3", "1/3", 0.9027], ["As", "1a", 0, 0, 0.6617], ["As", "1b", "1/3", "2/3", 0.1528]], "relaxed_in": "r²SCAN", "starting_structure": "a calculated one from the Open Quantum Materials Database"}, "ground_state": {"method": "r²SCAN", "program": "our DFT code", "energy_above_hull_meV_per_atom": 17, "magnetic_order": "none"}, "repeats": [{"of": "Bader's analysis", "report": ["The program critic2 divided VASP's r²SCAN density of our DFT code's structure among the atoms by Bader's method.", "Bader charges, in e, as each element's mean: Hf +1.78, Nb +1.48, C −2.07 and As −1.34.", "Where an element's atoms differ, their charges by site are: C1 −2.15, C2 −1.99, As1 −1.27 and As2 −1.41."]}], "run_times": {"this_property": ["Our DFT code, r²SCAN single point with Bader charges (8 atoms, 900 k-points): 42 s on 4 vCPUs (AMD EPYC)."]}}